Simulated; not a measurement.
{"formula": "Sr(NH2)2", "space_group": "I4_1/amd", "property": "infrared spectrum", "method": {"name": "r²SCAN, from the harmonic vibrations at Γ and the Born charges", "program": "dft", "known_error": "In our tests of r²SCAN on 200 measured infrared and Raman lines of 41 crystals, half of the frequencies were within 1.6% and nine in ten within 7%, soft ones worst, but no intensity was compared with a measurement."}, "notes": ["By symmetry, the optical modes are 3A1g + 4B1g + B2g + 6Eg, seen in Raman spectra alone; 3A2u + 5Eu, seen in infrared spectra alone; and A1u + A2g + B1u + 3B2u, seen in neither.", "Only a few kinds of bond are examined in naming a mode's motion, so it may also stretch others.", "The lines are at their harmonic, transverse frequencies, and a negative one is imaginary. Stability away from Γ wasn't calculated. Intensities are areas, averaged over directions and for a mole of the formula as it's written. A relative one has the largest as 100, and is null where symmetry forbids the line. Brackets give the direction of the field that is absorbed. Only the main shares of the kinetic energy are given.", "Harmonic stretches of bonds to H lie several per cent above the real ones.", "The remaining notes are on the crystal's structure and ground state.", "The gap in r²SCAN is typically 20 to 30% too narrow, by our tests."], "caution": "Some of these results are doubtful; see the notes after them.", "structure": {"origin_choice": 2, "cell": {"a": 5.454, "c": 11.074}, "sites": [["Sr", "4a", 0, 0.75, 0.125], ["N", "8e", 0, 0.25, 0.1113], ["H", "16h", 0, 0.1028, 0.5815]], "relaxed_in": "r²SCAN", "starting_structure": "a measured one, of the deuterated compound, from the Crystallography Open Database"}, "values": {"infrared_active_lines": 8, "strongest_line_cm-1": 225, "its_intensity_km_per_mol": 758, "total_intensity_km_per_mol": 1493, "highest_polar_longitudinal_frequency_cm-1": 3461, "lines": [{"frequency_cm-1": -47, "symmetry": "Eg", "relative_intensity": null, "raman_active": true, "kinetic_energy": "N 47%, H 45%", "motion": "shifts NH₂ groups"}, {"frequency_cm-1": 71, "symmetry": "Eu (⊥ c)", "relative_intensity": 2, "raman_active": false, "kinetic_energy": "H 52%, N 39%", "motion": "shifts NH₂ groups"}, {"frequency_cm-1": 111, "symmetry": "Eg", "relative_intensity": null, "raman_active": true, "kinetic_energy": "Sr 84%"}, {"frequency_cm-1": 155, "symmetry": "B1g", "relative_intensity": null, "raman_active": true, "kinetic_energy": "Sr 94%"}, {"frequency_cm-1": 225, "symmetry": "Eu (⊥ c)", "relative_intensity": 100, "raman_active": false, "kinetic_energy": "N 48%, H 41%", "motion": "turns NH₂ groups"}, {"frequency_cm-1": 244, "symmetry": "A2u (∥ c)", "relative_intensity": 30, "raman_active": false, "kinetic_energy": "N 64%, Sr 27%", "motion": "shifts NH₂ groups"}, {"frequency_cm-1": 252, "symmetry": "Eg", "relative_intensity": null, "raman_active": true, "kinetic_energy": "N 57%, H 42%", "motion": "turns NH₂ groups"}, {"frequency_cm-1": 257, "symmetry": "Eu (⊥ c)", "relative_intensity": 9, "raman_active": false, "kinetic_energy": "N 76%, H 19%", "motion": "shifts NH₂ groups"}, {"frequency_cm-1": 263, "symmetry": "Eg", "relative_intensity": null, "raman_active": true, "kinetic_energy": "N 78%, H 17%", "motion": "shifts NH₂ groups"}, {"frequency_cm-1": 274, "symmetry": "B1g", "relative_intensity": null, "raman_active": true, "kinetic_energy": "N 82%", "motion": "shifts NH₂ groups"}, {"frequency_cm-1": 274, "symmetry": "B2u", "relative_intensity": null, "raman_active": false, "kinetic_energy": "N 88%", "motion": "shifts NH₂ groups"}, {"frequency_cm-1": 282, "symmetry": "A1g", "relative_intensity": null, "raman_active": true, "kinetic_energy": "N 88%", "motion": "shifts NH₂ groups"}, {"frequency_cm-1": 457, "symmetry": "A2g", "relative_intensity": null, "raman_active": false, "kinetic_energy": "H 100%", "motion": "turns NH₂ groups"}, {"frequency_cm-1": 491, "symmetry": "Eg", "relative_intensity": null, "raman_active": true, "kinetic_energy": "H 97%", "motion": "turns NH₂ groups"}, {"frequency_cm-1": 496, "symmetry": "B1u", "relative_intensity": null, "raman_active": false, "kinetic_energy": "H 100%", "motion": "turns NH₂ groups"}, {"frequency_cm-1": 583, "symmetry": "Eu (⊥ c)", "relative_intensity": 40, "raman_active": false, "kinetic_energy": "H 92%", "motion": "turns NH₂ groups"}, {"frequency_cm-1": 591, "symmetry": "B2g", "relative_intensity": null, "raman_active": true, "kinetic_energy": "H 100%", "motion": "turns NH₂ groups"}, {"frequency_cm-1": 710, "symmetry": "A1u", "relative_intensity": null, "raman_active": false, "kinetic_energy": "H 100%", "motion": "turns NH₂ groups"}, {"frequency_cm-1": 1489, "symmetry": "B1g", "relative_intensity": null, "raman_active": true, "kinetic_energy": "H 91%", "motion": "bends NH₂ groups"}, {"frequency_cm-1": 1492, "symmetry": "A2u (∥ c)", "relative_intensity": 8, "raman_active": false, "kinetic_energy": "H 91%", "motion": "bends NH₂ groups"}, {"frequency_cm-1": 1502, "symmetry": "A1g", "relative_intensity": null, "raman_active": true, "kinetic_energy": "H 92%", "motion": "bends NH₂ groups"}, {"frequency_cm-1": 1562, "symmetry": "B2u", "relative_intensity": null, "raman_active": false, "kinetic_energy": "H 92%", "motion": "bends NH₂ groups"}, {"frequency_cm-1": 3376, "symmetry": "A2u (∥ c)", "relative_intensity": 7, "raman_active": false, "kinetic_energy": "H 96%", "motion": "stretches N–H symmetrically"}, {"frequency_cm-1": 3377, "symmetry": "A1g", "relative_intensity": null, "raman_active": true, "kinetic_energy": "H 96%", "motion": "stretches N–H symmetrically"}, {"frequency_cm-1": 3378, "symmetry": "B1g", "relative_intensity": null, "raman_active": true, "kinetic_energy": "H 96%", "motion": "stretches N–H symmetrically"}, {"frequency_cm-1": 3380, "symmetry": "B2u", "relative_intensity": null, "raman_active": false, "kinetic_energy": "H 96%", "motion": "stretches N–H symmetrically"}, {"frequency_cm-1": 3460, "symmetry": "Eu (⊥ c)", "relative_intensity": 2, "raman_active": false, "kinetic_energy": "H 92%", "motion": "stretches N–H antisymmetrically"}, {"frequency_cm-1": 3466, "symmetry": "Eg", "relative_intensity": null, "raman_active": true, "kinetic_energy": "H 92%", "motion": "stretches N–H antisymmetrically"}]}, "ground_state": {"method": "r²SCAN", "program": "dft", "energy_above_hull_meV_per_atom": 0, "magnetic_order": "none"}, "notes_on_the_results": {"notes": ["The Born charges, as means over directions and each element's atoms, are 2.18 for Sr, −1.26 for N and 0.08 for H. A line's dipole needn't follow from the mean Born charges, since their principal values run from −1.91 to −0.79 for N.", "The lowest vibration at Γ, at 47i cm⁻¹, is too near zero to tell whether the crystal would distort."]}, "run_times": {"this_property": ["r²SCAN DFPT Γ-point phonons, permittivity and Born charges with their ground state (14 atoms, 5×5×5 k-mesh, further k-points of its own for the field's response): 16 s on 16 vCPUs (AMD EPYC)."]}}